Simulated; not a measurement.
{"formula": "C17H13BrN4O2", "space_group": "P-1", "property": "orbital make-up of the electronic states", "method": {"name": "r²SCAN+rVV10, with Löwdin's projections of the states", "program": "our DFT code", "known_error": "In our tests on 61 crystals, our DFT code and VASP agreed within 0.05 eV on a centre and 1 point on a share nine times in ten, but another choice of orbitals often changes a share by 10 to 60% of itself, and typically moves a centre by 0.1 eV, or by 0.3 for an early metal's d and 0.7 for a metal's p."}, "notes": ["Our DFT code projects the states on free atoms' orbitals, made orthogonal by Löwdin's method, and our own script averages over energy, so counts and shares are approximate.", "A shell's centre is the mean energy of the middle 80% of its filled states, over all its element's atoms, and its marks are the means around their 10% and 90% points. Its count includes its share of the bonds, so a formally empty shell has one too.", "What a shell has below the lowest energy that is counted, as in the 2s bands of N, O and F, is left out, so its count can be short.", "Energies are from the valence-band top, and states are counted down to −12 eV. A shell may have gaps between its marks, so its centre is a mean and needn't be a level. Weight in a distant band can pull a mark far out, and the centre too.", "The shares of the highest filled and the lowest empty state are means over any states that are degenerate with them. Those within 0.3 eV can differ, since a flatter band nearby can outweigh that state.", "The rest of the states lies in shells that aren't named, such as most elements' outer s, or in no orbital, as between the atoms.", "These states are calculated without spin–orbit coupling, which would split Br 4p.", "The remaining notes are on the crystal's structure and ground state.", "In a crystal of molecules, the gap in r²SCAN+rVV10 was typically 35 to 45% narrower than by G₀W₀ in our tests."], "values": {"filled_shells": {"C 2p": {"electrons_per_atom": 2.7, "centre_eV": -5.16, "lower_mark_eV": -9.4, "upper_mark_eV": -1.5}, "H 1s": {"electrons_per_atom": 0.7, "centre_eV": -5.46, "lower_mark_eV": -9.4, "upper_mark_eV": -2.9}, "O 2p": {"electrons_per_atom": 4.6, "centre_eV": -3.14, "lower_mark_eV": -6.4, "upper_mark_eV": -0.7}, "N 2p": {"electrons_per_atom": 3.4, "centre_eV": -4.26, "lower_mark_eV": -9.7, "upper_mark_eV": -0.9}, "Br 4p": {"electrons_per_atom": 5.0, "centre_eV": -2.24, "lower_mark_eV": -5.5, "upper_mark_eV": -0.8}}, "shares_within_0.3_eV_of_the_valence_band_top_percent": {"C 2p": 68, "Br 4p": 11, "O 2p": 10, "N 2p": 9, "H 1s": 1, "the rest": 1}, "shares_within_0.3_eV_of_the_conduction_band_bottom_percent": {"C 2p": 74, "N 2p": 13, "O 2p": 7, "Br 4p": 2, "H 1s": 1, "the rest": 4}, "shares_of_the_highest_filled_state_percent": {"C 2p": 63, "Br 4p": 20, "N 2p": 9, "O 2p": 7, "H 1s": 1, "the rest": 1}, "shares_of_the_lowest_empty_state_percent": {"C 2p": 74, "N 2p": 13, "O 2p": 8, "H 1s": 1, "Br 4p": 1, "the rest": 4}}, "structure": {"cell": {"a": 8.282, "b": 8.468, "c": 11.973, "alpha": 93.16, "beta": 107.04, "gamma": 113.3}, "sites": [["C", "2i", 0.0409, 0.3522, 0.4409], ["C", "2i", 0.0419, 0.2597, 0.5328], ["C", "2i", 0.0622, 1.0011, 0.8112], ["C", "2i", 0.0553, 0.23, 0.0767], ["C", "2i", 0.0866, 0.1475, 0.1794], ["C", "2i", 0.1152, 0.9759, 0.3687], ["C", "2i", 0.1208, 0.8818, 0.4684], ["C", "2i", 0.1249, 0.7, 0.6546], ["C", "2i", 0.1612, 0.7658, 0.1087], ["C", "2i", 0.2697, 1.0021, 1.002], ["C", "2i", 0.2589, 0.2079, 0.2726], ["C", "2i", 0.2729, 0.121, 0.3667], ["C", "2i", 0.2848, 0.9315, 0.5663], ["C", "2i", 0.2876, 0.8422, 0.66], ["C", "2i", 0.3849, 0.2297, 0.8914], ["C", "2i", 0.4144, 0.5275, 0.3136], ["C", "2i", 0.4299, 0.3693, 0.2769], ["H", "2i", 0.0581, 0.7481, 0.1517], ["H", "2i", 0.1658, 0.4638, 0.4428], ["H", "2i", 0.1695, 0.296, 0.6077], ["H", "2i", 0.1514, 0.6375, 0.0779], ["H", "2i", 0.3005, 0.8482, 0.1706], ["H", "2i", 0.3467, 0.3388, 0.8946], ["H", "2i", 0.4059, 0.208, 0.8074], ["H", "2i", 0.4048, 0.1692, 0.4395], ["H", "2i", 0.4126, 0.0429, 0.5727], ["H", "2i", 0.4133, 0.8839, 0.7371], ["H", "2i", 0.4498, 0.3712, 0.1908], ["H", "2i", 0.5105, 0.2567, 0.966], ["H", "2i", 0.4462, 0.6304, 0.6573], ["O", "2i", 0.1739, 0.3611, 0.0605], ["O", "2i", 0.42, 0.0709, 0.0832], ["N", "2i", 0.0491, 0.0833, 0.7201], ["N", "2i", 0.1239, 0.8509, 0.0075], ["N", "2i", 0.2346, 0.071, 0.9007], ["N", "2i", 0.4018, 0.6508, 0.3478], ["Br", "2i", 0.1298, 0.5716, 0.7797]], "relaxed_in": "r²SCAN+rVV10", "starting_structure": "a measured one from the Crystallography Open Database"}, "ground_state": {"method": "r²SCAN+rVV10", "program": "our DFT code", "energy_above_hull_meV_per_atom": 242, "magnetic_order": "none"}, "notes_on_the_results": {"notes": ["The remaining notes are on the crystal's structure and ground state.", "Its volume ends 8% smaller than in the measured structure from which it began. The calculation leaves out thermal and zero-point expansion."]}, "run_times": {"this_property": ["Our DFT code, r²SCAN+rVV10 single point with density of states (74 atoms, 48 k-points, 320-point k-mesh for the density of states): 11 min on 16 vCPUs (Intel Xeon)."]}}